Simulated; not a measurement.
{"material": "amorphous Mg₀.₈Si₀.₂O₁.₂ on GaN", "family": "amorphous insulators on GaN and silicon carbide", "design": {"channel": "GaN", "host": "Mg", "guest": "Si", "share": 0.2, "nitrogen": 0}, "what": "one periodic stack of amorphous Mg₀.₈Si₀.₂O₁.₂ and GaN(0001), with two interfaces", "formula": "Ga120Mg48H18N120O81Si12", "method": "Quenched from the melt with the learned potential PET-MAD, and partly relaxed in r²SCAN with the channel's inner planes held. The barriers use this stack's line-up, HSE06 edges for the channel, and dielectric-dependent PBE0 edges for the vibrating glass. The channel is two mirrored halves, whose backs are capped with hydrogen and face each other across a gap.", "check_against_measurements": {"summary": "Barriers for holes were compared with 18 photoemission values from three groups, mostly of simple oxides on GaN. A change of insulator within one group's values was 0.63 eV off, against 1.03 eV for predicting no change, but among the metal oxides alone it was hardly better than predicting no change. Barriers for electrons failed the same check (1.6 eV off, no better than no change), and oxynitrides, the interface's own dipole and the other properties are unchecked.", "properties": {"barrier for holes": {"bar": "missed, with an error in a change of 0.63 eV, where 0.5 was allowed and predicting no change gives 1.03", "least_change_taken_as_resolved": "0.65 eV"}}, "failed": {"barrier for electrons": "an error in a change of 1.63 eV, against a bar of 0.50 and 1.60 for predicting no change"}}, "known_limit": "Against 12 measured cases on GaN and SiC, ten of this method's conduction edges were within about 0.8 eV, as often high as low. MgO's was about 3 eV too low, and that of an oxide of Al and Ti 1.5 eV too high. So a change in the barrier for electrons between insulators was no better than predicting none.", "caveats": ["By our own rule, a cell is partly crystallised if its cations' strongest Bragg peak is over half a perfect crystal's. Glassy ones have 0.15 to 0.4 of it, and some lie between.", "The hybrid's gaps of these glasses can miss those of real films by about 2 eV either way. Silica's is 9.9 eV against a measured 8.9 (Afanas'ev and Stesmans, 2000), and MgO's barriers on GaN are 2.3 eV for holes and 0.1 for electrons, against a measured 1.2 and 2.8 (Supardan and colleagues, 2019)."], "why_null": "On GaN, this method put the conduction edge about 3 eV too low for MgO, and 1.5 eV too high for an oxide of Al and Ti, so it gives no barrier for electrons for insulators like those.", "against_photoemission": "This very pair wasn't compared. In the check's MgO on GaN, the insulator's conduction edge over the channel's valence edge is 2.91 eV below one group's measured value, and the barrier for holes is 1.12 eV above one group's measured value. This design may miss by another amount.", "quench_ps": 13.8, "partly_crystallised": false, "strongest_bragg_peak_of_the_cations": 0.27, "barriers_ev": {"electrons": null, "holes": 2.087}, "r2scan_gap_at_one_k_point_ev": 2.267, "largest_force_left_ev_angstrom": 0.104, "structure_from_learned_potential": {"lattice_angstrom": [[9.567, 5.524, 0.0], [-9.567, 5.524, 0.0], [0.0, 0.0, 46.222]], "sites_fractional": [["Ga", 0.0002, 0.5016, 0.6057], ["Ga", 0.1682, 0.8373, 0.6079], ["Ga", 0.0017, 0.0036, 0.606], ["Ga", 0.1665, 0.3358, 0.606], ["Ga", 0.3353, 0.6688, 0.6062], ["Ga", 0.3337, 0.169, 0.6068], ["Ga", 0.505, 0.5034, 0.6066], ["Ga", 0.6697, 0.8361, 0.6079], ["Ga", 0.4996, 0.0002, 0.6073], ["Ga", 0.6715, 0.3378, 0.6052], ["Ga", 0.8341, 0.6693, 0.6079], ["Ga", 0.8307, 0.166, 0.6076], ["N", 0.1686, 0.6703, 0.5932], ["N", 0.3342, 0.0019, 0.5934], ["N", 0.1686, 0.1699, 0.5925], ["N", 0.3363, 0.5021, 0.5931], ["N", 0.5027, 0.8356, 0.5934], ["N", 0.5017, 0.3349, 0.5929], ["N", 0.6695, 0.6706, 0.5932], ["N", 0.8335, 0.002, 0.5931], ["N", 0.6657, 0.1669, 0.5931], ["N", 0.8357, 0.5052, 0.5923], ["N", 0.0013, 0.8349, 0.5935], ["N", 0.9976, 0.3326, 0.5929], ["Ga", 0.167, 0.6675, 0.5509], ["Ga", 0.3334, 0.0001, 0.5511], ["Ga", 0.1671, 0.167, 0.5506], ["Ga", 0.3339, 0.5003, 0.5508], ["Ga", 0.5008, 0.8338, 0.551], ["Ga", 0.4999, 0.3334, 0.5507], ["Ga", 0.6674, 0.6675, 0.551], ["Ga", 0.8331, 0.0001, 0.551], ["Ga", 0.6666, 0.1663, 0.5508], ["Ga", 0.8337, 0.5012, 0.5505], ["Ga", 0.0001, 0.8331, 0.5511], ["Ga", 0.9993, 0.3328, 0.5507], ["N", 0.0, 0.5, 0.537], ["N", 0.1667, 0.8333, 0.537], ["N", 0.0, 0.0, 0.537], ["N", 0.1667, 0.3333, 0.537], ["N", 0.3333, 0.6667, 0.537], ["N", 0.3333, 0.1667, 0.537], ["N", 0.5, 0.5, 0.537], ["N", 0.6667, 0.8333, 0.537], ["N", 0.5, 0.0, 0.537], ["N", 0.6667, 0.3333, 0.537], ["N", 0.8333, 0.6667, 0.537], ["N", 0.8333, 0.1667, 0.537], ["Ga", 0.0, 0.5, 0.4946], ["Ga", 0.1667, 0.8333, 0.4946], ["Ga", 0.0, 0.0, 0.4946], ["Ga", 0.1667, 0.3333, 0.4946], ["Ga", 0.3333, 0.6667, 0.4946], ["Ga", 0.3333, 0.1667, 0.4946], ["Ga", 0.5, 0.5, 0.4946], ["Ga", 0.6667, 0.8333, 0.4946], ["Ga", 0.5, 0.0, 0.4946], ["Ga", 0.6667, 0.3333, 0.4946], ["Ga", 0.8333, 0.6667, 0.4946], ["Ga", 0.8333, 0.1667, 0.4946], ["N", 0.1667, 0.6667, 0.4808], ["N", 0.3333, 1.0, 0.4808], ["N", 0.1667, 0.1667, 0.4808], ["N", 0.3333, 0.5, 0.4808], ["N", 0.5, 0.8333, 0.4808], ["N", 0.5, 0.3333, 0.4808], ["N", 0.6667, 0.6667, 0.4808], ["N", 0.8333, 1.0, 0.4808], ["N", 0.6667, 0.1667, 0.4808], ["N", 0.8333, 0.5, 0.4808], ["N", 0.0, 0.8333, 0.4808], ["N", 1.0, 0.3333, 0.4808], ["Ga", 0.1667, 0.6667, 0.4385], ["Ga", 0.3333, 1.0, 0.4385], ["Ga", 0.1667, 0.1667, 0.4385], ["Ga", 0.3333, 0.5, 0.4385], ["Ga", 0.5, 0.8333, 0.4385], ["Ga", 0.5, 0.3333, 0.4385], ["Ga", 0.6667, 0.6667, 0.4385], ["Ga", 0.8333, 1.0, 0.4385], ["Ga", 0.6667, 0.1667, 0.4385], ["Ga", 0.8333, 0.5, 0.4385], ["Ga", 0.0, 0.8333, 0.4385], ["Ga", 1.0, 0.3333, 0.4385], ["N", 0.0, 0.5, 0.4246], ["N", 0.1667, 0.8333, 0.4246], ["N", 0.0, 0.0, 0.4246], ["N", 0.1667, 0.3333, 0.4246], ["N", 0.3333, 0.6667, 0.4246], ["N", 0.3333, 0.1667, 0.4246], ["N", 0.5, 0.5, 0.4246], ["N", 0.6667, 0.8333, 0.4246], ["N", 0.5, 0.0, 0.4246], ["N", 0.6667, 0.3333, 0.4246], ["N", 0.8333, 0.6667, 0.4246], ["N", 0.8333, 0.1667, 0.4246], ["Ga", 0.0, 0.5, 0.3823], ["Ga", 0.1667, 0.8333, 0.3823], ["Ga", 0.0, 0.0, 0.3823], ["Ga", 0.1667, 0.3333, 0.3823], ["Ga", 0.3333, 0.6667, 0.3823], ["Ga", 0.3333, 0.1667, 0.3823], ["Ga", 0.5, 0.5, 0.3823], ["Ga", 0.6667, 0.8333, 0.3823], ["Ga", 0.5, 0.0, 0.3823], ["Ga", 0.6667, 0.3333, 0.3823], ["Ga", 0.8333, 0.6667, 0.3823], ["Ga", 0.8333, 0.1667, 0.3823], ["N", 0.1667, 0.6667, 0.3684], ["N", 0.3333, 1.0, 0.3684], ["N", 0.1667, 0.1667, 0.3684], ["N", 0.3333, 0.5, 0.3684], ["N", 0.5, 0.8333, 0.3684], ["N", 0.5, 0.3333, 0.3684], ["N", 0.6667, 0.6667, 0.3684], ["N", 0.8333, 1.0, 0.3684], ["N", 0.6667, 0.1667, 0.3684], ["N", 0.8333, 0.5, 0.3684], ["N", 0.0, 0.8333, 0.3684], ["N", 1.0, 0.3333, 0.3684], ["H", 0.3333, 1.0, 0.3463], ["H", 0.1667, 0.1667, 0.3463], ["H", 0.3333, 0.5, 0.3463], ["H", 0.5, 0.8333, 0.3463], ["H", 0.6667, 0.6667, 0.3463], ["H", 0.6667, 0.1667, 0.3463], ["H", 0.8333, 0.5, 0.3463], ["H", 0.0, 0.8333, 0.3463], ["H", 1.0, 0.3333, 0.3463], ["Ga", 0.001, 0.4955, 0.0], ["Ga", 0.1664, 0.83, 0.0017], ["Ga", 0.9993, 0.9995, 0.0018], ["Ga", 0.1666, 0.3314, 0.0003], ["Ga", 0.3314, 0.6643, 0.9996], ["Ga", 0.3293, 0.1627, 0.9982], ["Ga", 0.5035, 0.4999, 0.9977], ["Ga", 0.6634, 0.8322, 0.9997], ["Ga", 0.5052, 0.0056, 0.0021], ["Ga", 0.6653, 0.3396, 0.9982], ["Ga", 0.8391, 0.6707, 0.9992], ["Ga", 0.8329, 0.1625, 0.0046], ["N", 0.1656, 0.6638, 0.0142], ["N", 0.3337, 0.9987, 0.0133], ["N", 0.1665, 0.1654, 0.0142], ["N", 0.336, 0.4995, 0.0132], ["N", 0.497, 0.8337, 0.0142], ["N", 0.4953, 0.3306, 0.0131], ["N", 0.6699, 0.6657, 0.0126], ["N", 0.8313, 0.9936, 0.0154], ["N", 0.6691, 0.1743, 0.0145], ["N", 0.836, 0.5031, 0.0129], ["N", 0.0016, 0.8333, 0.0147], ["N", 0.0008, 0.3308, 0.015], ["Ga", 0.1668, 0.666, 0.0563], ["Ga", 0.3333, 0.0005, 0.0561], ["Ga", 0.1674, 0.167, 0.0562], ["Ga", 0.3343, 0.5, 0.0556], ["Ga", 0.4995, 0.8329, 0.0563], ["Ga", 0.4992, 0.3331, 0.0553], ["Ga", 0.667, 0.666, 0.0555], ["Ga", 0.833, 0.9981, 0.0571], ["Ga", 0.6667, 0.1686, 0.0567], ["Ga", 0.8336, 0.5004, 0.0555], ["Ga", 0.9996, 0.8327, 0.0567], ["Ga", 0.0011, 0.3339, 0.0568], ["N", 0.0, 0.5, 0.07], ["N", 0.1667, 0.8333, 0.07], ["N", 0.0, 0.0, 0.07], ["N", 0.1667, 0.3333, 0.07], ["N", 0.3333, 0.6667, 0.07], ["N", 0.3333, 0.1667, 0.07], ["N", 0.5, 0.5, 0.07], ["N", 0.6667, 0.8333, 0.07], ["N", 0.5, 0.0, 0.07], ["N", 0.6667, 0.3333, 0.07], ["N", 0.8333, 0.6667, 0.07], ["N", 0.8333, 0.1667, 0.07], ["Ga", 0.0, 0.5, 0.1124], ["Ga", 0.1667, 0.8333, 0.1124], ["Ga", 0.0, 0.0, 0.1124], ["Ga", 0.1667, 0.3333, 0.1124], ["Ga", 0.3333, 0.6667, 0.1124], ["Ga", 0.3333, 0.1667, 0.1124], ["Ga", 0.5, 0.5, 0.1124], ["Ga", 0.6667, 0.8333, 0.1124], ["Ga", 0.5, 0.0, 0.1124], ["Ga", 0.6667, 0.3333, 0.1124], ["Ga", 0.8333, 0.6667, 0.1124], ["Ga", 0.8333, 0.1667, 0.1124], ["N", 0.1667, 0.6667, 0.1262], ["N", 0.3333, 1.0, 0.1262], ["N", 0.1667, 0.1667, 0.1262], ["N", 0.3333, 0.5, 0.1262], ["N", 0.5, 0.8333, 0.1262], ["N", 0.5, 0.3333, 0.1262], ["N", 0.6667, 0.6667, 0.1262], ["N", 0.8333, 1.0, 0.1262], ["N", 0.6667, 0.1667, 0.1262], ["N", 0.8333, 0.5, 0.1262], ["N", 0.0, 0.8333, 0.1262], ["N", 1.0, 0.3333, 0.1262], ["Ga", 0.1667, 0.6667, 0.1686], ["Ga", 0.3333, 1.0, 0.1686], ["Ga", 0.1667, 0.1667, 0.1686], ["Ga", 0.3333, 0.5, 0.1686], ["Ga", 0.5, 0.8333, 0.1686], ["Ga", 0.5, 0.3333, 0.1686], ["Ga", 0.6667, 0.6667, 0.1686], ["Ga", 0.8333, 1.0, 0.1686], ["Ga", 0.6667, 0.1667, 0.1686], ["Ga", 0.8333, 0.5, 0.1686], ["Ga", 0.0, 0.8333, 0.1686], ["Ga", 1.0, 0.3333, 0.1686], ["N", 0.0, 0.5, 0.1824], ["N", 0.1667, 0.8333, 0.1824], ["N", 0.0, 0.0, 0.1824], ["N", 0.1667, 0.3333, 0.1824], ["N", 0.3333, 0.6667, 0.1824], ["N", 0.3333, 0.1667, 0.1824], ["N", 0.5, 0.5, 0.1824], ["N", 0.6667, 0.8333, 0.1824], ["N", 0.5, 0.0, 0.1824], ["N", 0.6667, 0.3333, 0.1824], ["N", 0.8333, 0.6667, 0.1824], ["N", 0.8333, 0.1667, 0.1824], ["Ga", 0.0, 0.5, 0.2248], ["Ga", 0.1667, 0.8333, 0.2248], ["Ga", 0.0, 0.0, 0.2248], ["Ga", 0.1667, 0.3333, 0.2248], ["Ga", 0.3333, 0.6667, 0.2248], ["Ga", 0.3333, 0.1667, 0.2248], ["Ga", 0.5, 0.5, 0.2248], ["Ga", 0.6667, 0.8333, 0.2248], ["Ga", 0.5, 0.0, 0.2248], ["Ga", 0.6667, 0.3333, 0.2248], ["Ga", 0.8333, 0.6667, 0.2248], ["Ga", 0.8333, 0.1667, 0.2248], ["N", 0.1667, 0.6667, 0.2386], ["N", 0.3333, 1.0, 0.2386], ["N", 0.1667, 0.1667, 0.2386], ["N", 0.3333, 0.5, 0.2386], ["N", 0.5, 0.8333, 0.2386], ["N", 0.5, 0.3333, 0.2386], ["N", 0.6667, 0.6667, 0.2386], ["N", 0.8333, 1.0, 0.2386], ["N", 0.6667, 0.1667, 0.2386], ["N", 0.8333, 0.5, 0.2386], ["N", 0.0, 0.8333, 0.2386], ["N", 1.0, 0.3333, 0.2386], ["H", 0.3333, 1.0, 0.2607], ["H", 0.1667, 0.1667, 0.2607], ["H", 0.3333, 0.5, 0.2607], ["H", 0.5, 0.8333, 0.2607], ["H", 0.6667, 0.6667, 0.2607], ["H", 0.6667, 0.1667, 0.2607], ["H", 0.8333, 0.5, 0.2607], ["H", 0.0, 0.8333, 0.2607], ["H", 1.0, 0.3333, 0.2607], ["O", 0.6196, 0.3082, 0.7528], ["Mg", 0.9937, 0.3284, 0.6643], ["O", 0.8858, 0.4384, 0.7965], ["O", 0.6726, 0.8401, 0.6483], ["Mg", 0.15, 0.1652, 0.9357], ["O", 0.4567, 0.6076, 0.8063], ["Mg", 0.6796, 0.6942, 0.941], ["Mg", 0.8561, 0.9697, 0.8359], ["Mg", 0.8397, 0.5068, 0.6655], ["O", 0.0172, 0.5322, 0.7441], ["O", 0.4497, 0.9903, 0.7652], ["O", 0.2675, 0.1173, 0.8521], ["O", 0.6828, 0.3464, 0.6453], ["O", 0.3363, 0.669, 0.6465], ["Mg", 0.1789, 0.5535, 0.767], ["Si", 0.2197, 0.1358, 0.8197], ["Mg", 0.4305, 0.2852, 0.7139], ["O", 0.4947, 0.4564, 0.8712], ["O", 0.6449, 0.9963, 0.9164], ["Mg", 0.4765, 0.3098, 0.9384], ["O", 0.8708, 0.7154, 0.9558], ["O", 0.2233, 0.3748, 0.8634], ["O", 0.9715, 0.545, 0.9071], ["O", 0.8311, 0.8339, 0.696], ["Mg", 0.9054, 0.7474, 0.7224], ["Si", 0.694, 0.1005, 0.9447], ["Mg", 0.9563, 0.6186, 0.7774], ["Mg", 0.7422, 0.2496, 0.7739], ["Mg", 0.4116, 0.2393, 0.7736], ["Si", 0.9741, 0.3788, 0.8127], ["O", 0.3653, 0.5692, 0.9034], ["Mg", 0.2518, 0.8884, 0.7783], ["Mg", 0.5173, 0.3362, 0.6618], ["O", 0.311, 0.9306, 0.7099], ["Mg", 0.5112, 0.6068, 0.7675], ["Mg", 0.4782, 0.83, 0.9426], ["O", 0.8884, 0.3823, 0.6969], ["O", 0.5108, 0.1795, 0.6914], ["O", 0.7266, 0.774, 0.903], ["O", 0.7934, 0.5975, 0.7505], ["O", 0.105, 0.9301, 0.9163], ["O", 0.0945, 0.8653, 0.7464], ["O", 0.1622, 0.694, 0.7893], ["Mg", 0.325, 0.9983, 0.9308], ["O", 0.1583, 0.3249, 0.9604], ["Mg", 0.6286, 0.1606, 0.8968], ["O", 0.1664, 0.3421, 0.6459], ["O", 0.3627, 0.629, 0.7435], ["O", 0.3277, 0.2937, 0.8074], ["Mg", 0.0, 0.847, 0.6659], ["Mg", 0.2596, 0.4594, 0.7183], ["Mg", 0.92, 0.2576, 0.7233], ["Mg", 0.3453, 0.0154, 0.6683], ["O", 0.1572, 0.5428, 0.696], ["O", 0.9641, 0.0384, 0.7548], ["Mg", 0.299, 0.4412, 0.824], ["O", 0.8838, 0.2138, 0.8025], ["Si", 0.0145, 0.5332, 0.7097], ["Mg", 0.7799, 0.9621, 0.7356], ["O", 0.767, 0.2511, 0.9278], ["Mg", 0.1324, 0.9414, 0.8739], ["O", 0.0184, 0.9894, 0.9618], ["Mg", 0.8505, 0.0025, 0.6676], ["O", 0.7428, 0.1254, 0.7403], ["O", 0.3185, 0.1471, 0.9584], ["O", 0.6608, 0.3758, 0.9598], ["O", 0.3882, 0.7225, 0.8459], ["O", 0.8194, 0.6071, 0.8519], ["O", 0.5686, 0.8874, 0.8031], ["Mg", 0.8073, 0.9808, 0.8994], ["Si", 0.3499, 0.429, 0.8872], ["O", 0.3668, 0.9335, 0.8177], ["O", 0.819, 0.1617, 0.6481], ["O", 0.0073, 0.0098, 0.6456], ["O", 0.9781, 0.1682, 0.6938], ["Mg", 0.7501, 0.1924, 0.8391], ["O", 0.9589, 0.38, 0.8479], ["O", 0.9485, 0.7674, 0.8037], ["O", 0.8252, 0.1304, 0.9651], ["O", 0.6269, 0.7702, 0.7436], ["Mg", 0.475, 0.2575, 0.8685], ["O", 0.8334, 0.6701, 0.6482], ["O", 0.5386, 0.0284, 0.9613], ["Mg", 0.8373, 0.4526, 0.9384], ["O", 0.6181, 0.1498, 0.8068], ["Si", 0.2088, 0.9794, 0.7228], ["O", 0.6646, 0.7854, 0.8405], ["Mg", 0.1679, 0.1783, 0.6652], ["O", 0.3158, 0.6554, 0.9597], ["Mg", 0.1077, 0.1604, 0.7231], ["Mg", 0.0148, 0.2553, 0.8727], ["Mg", 0.6716, 0.6773, 0.6708], ["Mg", 0.3633, 0.7257, 0.8864], ["Si", 0.5218, 0.7532, 0.8247], ["Mg", 0.1422, 0.6533, 0.9358], ["Mg", 0.9789, 0.2936, 0.942], ["O", 0.4587, 0.1622, 0.9067], ["Si", 0.5037, 0.9928, 0.7984], ["Mg", 0.1673, 0.6665, 0.6618], ["O", 0.6342, 0.8196, 0.9612], ["O", 0.128, 0.008, 0.6965], ["Si", 0.6524, 0.4605, 0.7393], ["O", 0.6755, 0.2849, 0.865], ["O", 0.4986, 0.9958, 0.6479], ["O", 0.1723, 0.8413, 0.6487], ["O", 0.2893, 0.1361, 0.7388], ["Mg", 0.0341, 0.2082, 0.7807], ["O", 0.3256, 0.822, 0.9159], ["O", 0.5304, 0.8831, 0.7069], ["Mg", 0.6553, 0.1756, 0.664], ["O", 0.9858, 0.6537, 0.6957], ["Si", 0.0246, 0.8581, 0.9469], ["O", 0.5075, 0.5088, 0.9573], ["O", 0.3354, 0.1741, 0.647], ["O", 0.6349, 0.4628, 0.7038], ["O", 0.9509, 0.8829, 0.8548], ["O", 0.0012, 0.4775, 0.9606], ["Mg", 0.5028, 0.8299, 0.6643], ["Mg", 0.2343, 0.7482, 0.8282], ["O", 0.5142, 0.5038, 0.6469], ["O", 0.293, 0.3274, 0.696], ["Mg", 0.6822, 0.6572, 0.869], ["Si", 0.4973, 0.736, 0.7216], ["O", 0.3191, 0.3235, 0.9144], ["O", 0.2303, 0.044, 0.7932], ["O", 0.135, 0.4293, 0.8027], ["O", 0.477, 0.6371, 0.6937], ["Si", 0.9498, 0.7492, 0.8389], ["O", 0.0004, 0.5018, 0.6454], ["Mg", 0.8683, 0.4743, 0.8704], ["Mg", 0.3294, 0.4912, 0.944], ["Mg", 0.5255, 0.0486, 0.7252], ["O", 0.825, 0.089, 0.8618], ["Mg", 0.3463, 0.4989, 0.6625], ["O", 0.9938, 0.1702, 0.9115], ["O", 0.1105, 0.3291, 0.745], ["O", 0.0987, 0.7674, 0.8512], ["Mg", 0.029, 0.9425, 0.7803], ["O", 0.1423, 0.8202, 0.9607], ["O", 0.498, 0.4391, 0.7514], ["O", 0.0552, 0.0997, 0.8151]]}, "structure_after_r2scan": {"lattice_angstrom": [[9.567, 5.524, 0.0], [-9.567, 5.524, 0.0], [0.0, 0.0, 46.222]], "sites_fractional": [["Ga", 0.0005, 0.5005, 0.6057], ["Ga", 0.1681, 0.8366, 0.608], ["Ga", 0.0017, 0.0027, 0.6061], ["Ga", 0.1663, 0.3346, 0.6062], ["Ga", 0.3352, 0.6679, 0.6063], ["Ga", 0.334, 0.1683, 0.6069], ["Ga", 0.5048, 0.5024, 0.6068], ["Ga", 0.6698, 0.8353, 0.6079], ["Ga", 0.4993, 0.9991, 0.6074], ["Ga", 0.6712, 0.3365, 0.6054], ["Ga", 0.8341, 0.6679, 0.6075], ["Ga", 0.8303, 0.1648, 0.6077], ["N", 0.1687, 0.6698, 0.5933], ["N", 0.3341, 0.0012, 0.5935], ["N", 0.1688, 0.1691, 0.5926], ["N", 0.336, 0.5012, 0.5932], ["N", 0.5026, 0.8347, 0.5933], ["N", 0.502, 0.3345, 0.593], ["N", 0.6691, 0.6696, 0.5932], ["N", 0.8337, 0.0013, 0.5931], ["N", 0.6655, 0.1659, 0.5931], ["N", 0.8356, 0.5035, 0.5923], ["N", 0.0015, 0.8344, 0.5934], ["N", 0.9976, 0.3314, 0.593], ["Ga", 0.1671, 0.6676, 0.551], ["Ga", 0.3334, 0.0, 0.5512], ["Ga", 0.1671, 0.167, 0.5508], ["Ga", 0.3339, 0.5002, 0.551], ["Ga", 0.5008, 0.8338, 0.5511], ["Ga", 0.5, 0.3334, 0.5509], ["Ga", 0.6673, 0.6674, 0.5511], ["Ga", 0.8331, 0.0002, 0.5511], ["Ga", 0.6665, 0.1662, 0.551], ["Ga", 0.8337, 0.501, 0.5506], ["Ga", 0.0002, 0.8331, 0.5512], ["Ga", 0.9993, 0.3326, 0.5509], ["N", 0.0, 0.5, 0.537], ["N", 0.1667, 0.8333, 0.537], ["N", 0.0, 0.0, 0.537], ["N", 0.1667, 0.3333, 0.537], ["N", 0.3333, 0.6667, 0.537], ["N", 0.3333, 0.1667, 0.537], ["N", 0.5, 0.5, 0.537], ["N", 0.6667, 0.8333, 0.537], ["N", 0.5, 0.0, 0.537], ["N", 0.6667, 0.3333, 0.537], ["N", 0.8333, 0.6667, 0.537], ["N", 0.8333, 0.1667, 0.537], ["Ga", 0.0, 0.5, 0.4946], ["Ga", 0.1667, 0.8333, 0.4946], ["Ga", 0.0, 0.0, 0.4946], ["Ga", 0.1667, 0.3333, 0.4946], ["Ga", 0.3333, 0.6667, 0.4946], ["Ga", 0.3333, 0.1667, 0.4946], ["Ga", 0.5, 0.5, 0.4946], ["Ga", 0.6667, 0.8333, 0.4946], ["Ga", 0.5, 0.0, 0.4946], ["Ga", 0.6667, 0.3333, 0.4946], ["Ga", 0.8333, 0.6667, 0.4946], ["Ga", 0.8333, 0.1667, 0.4946], ["N", 0.1667, 0.6667, 0.4808], ["N", 0.3333, 1.0, 0.4808], ["N", 0.1667, 0.1667, 0.4808], ["N", 0.3333, 0.5, 0.4808], ["N", 0.5, 0.8333, 0.4808], ["N", 0.5, 0.3333, 0.4808], ["N", 0.6667, 0.6667, 0.4808], ["N", 0.8333, 1.0, 0.4808], ["N", 0.6667, 0.1667, 0.4808], ["N", 0.8333, 0.5, 0.4808], ["N", 0.0, 0.8333, 0.4808], ["N", 1.0, 0.3333, 0.4808], ["Ga", 0.1667, 0.6667, 0.4385], ["Ga", 0.3333, 1.0, 0.4385], ["Ga", 0.1667, 0.1667, 0.4385], ["Ga", 0.3333, 0.5, 0.4385], ["Ga", 0.5, 0.8333, 0.4385], ["Ga", 0.5, 0.3333, 0.4385], ["Ga", 0.6667, 0.6667, 0.4385], ["Ga", 0.8333, 1.0, 0.4385], ["Ga", 0.6667, 0.1667, 0.4385], ["Ga", 0.8333, 0.5, 0.4385], ["Ga", 0.0, 0.8333, 0.4385], ["Ga", 1.0, 0.3333, 0.4385], ["N", 0.0, 0.5, 0.4246], ["N", 0.1667, 0.8333, 0.4246], ["N", 0.0, 0.0, 0.4246], ["N", 0.1667, 0.3333, 0.4246], ["N", 0.3333, 0.6667, 0.4246], ["N", 0.3333, 0.1667, 0.4246], ["N", 0.5, 0.5, 0.4246], ["N", 0.6667, 0.8333, 0.4246], ["N", 0.5, 0.0, 0.4246], ["N", 0.6667, 0.3333, 0.4246], ["N", 0.8333, 0.6667, 0.4246], ["N", 0.8333, 0.1667, 0.4246], ["Ga", 0.0, 0.5, 0.3823], ["Ga", 0.1667, 0.8333, 0.3823], ["Ga", 0.0, 0.0, 0.3823], ["Ga", 0.1667, 0.3333, 0.3823], ["Ga", 0.3333, 0.6667, 0.3823], ["Ga", 0.3333, 0.1667, 0.3823], ["Ga", 0.5, 0.5, 0.3823], ["Ga", 0.6667, 0.8333, 0.3823], ["Ga", 0.5, 0.0, 0.3823], ["Ga", 0.6667, 0.3333, 0.3823], ["Ga", 0.8333, 0.6667, 0.3823], ["Ga", 0.8333, 0.1667, 0.3823], ["N", 0.1667, 0.6667, 0.3684], ["N", 0.3333, 1.0, 0.3684], ["N", 0.1667, 0.1667, 0.3684], ["N", 0.3333, 0.5, 0.3684], ["N", 0.5, 0.8333, 0.3684], ["N", 0.5, 0.3333, 0.3684], ["N", 0.6667, 0.6667, 0.3684], ["N", 0.8333, 1.0, 0.3684], ["N", 0.6667, 0.1667, 0.3684], ["N", 0.8333, 0.5, 0.3684], ["N", 0.0, 0.8333, 0.3684], ["N", 1.0, 0.3333, 0.3684], ["H", 0.3333, 1.0, 0.3463], ["H", 0.1667, 0.1667, 0.3463], ["H", 0.3333, 0.5, 0.3463], ["H", 0.5, 0.8333, 0.3463], ["H", 0.6667, 0.6667, 0.3463], ["H", 0.6667, 0.1667, 0.3463], ["H", 0.8333, 0.5, 0.3463], ["H", 0.0, 0.8333, 0.3463], ["H", 1.0, 0.3333, 0.3463], ["Ga", 0.9995, 0.4949, 0.9999], ["Ga", 0.1653, 0.8296, 0.0017], ["Ga", 0.9986, 0.9995, 0.0017], ["Ga", 0.165, 0.331, 0.0002], ["Ga", 0.3301, 0.6642, 0.9995], ["Ga", 0.3282, 0.1624, 0.9982], ["Ga", 0.5021, 0.4994, 0.9977], ["Ga", 0.6617, 0.8315, 0.9996], ["Ga", 0.504, 0.0053, 0.002], ["Ga", 0.6642, 0.3399, 0.9981], ["Ga", 0.8382, 0.6708, 0.9992], ["Ga", 0.8315, 0.162, 0.0044], ["N", 0.1643, 0.6634, 0.0141], ["N", 0.3327, 0.9983, 0.0133], ["N", 0.1656, 0.1653, 0.0142], ["N", 0.3347, 0.4993, 0.0131], ["N", 0.4961, 0.8337, 0.0141], ["N", 0.4945, 0.3305, 0.0131], ["N", 0.669, 0.6655, 0.0126], ["N", 0.8303, 0.9934, 0.0152], ["N", 0.6681, 0.1739, 0.0144], ["N", 0.835, 0.5032, 0.0129], ["N", 0.0008, 0.8333, 0.0147], ["N", 0.9994, 0.3301, 0.0149], ["Ga", 0.1667, 0.666, 0.0562], ["Ga", 0.3333, 0.0005, 0.056], ["Ga", 0.1673, 0.1671, 0.0561], ["Ga", 0.3342, 0.5, 0.0555], ["Ga", 0.4993, 0.8329, 0.0561], ["Ga", 0.4991, 0.3331, 0.0553], ["Ga", 0.6669, 0.666, 0.0554], ["Ga", 0.8328, 0.9981, 0.0569], ["Ga", 0.6666, 0.1687, 0.0565], ["Ga", 0.8334, 0.5005, 0.0555], ["Ga", 0.9995, 0.8327, 0.0566], ["Ga", 0.001, 0.3338, 0.0567], ["N", 0.0, 0.5, 0.07], ["N", 0.1667, 0.8333, 0.07], ["N", 0.0, 0.0, 0.07], ["N", 0.1667, 0.3333, 0.07], ["N", 0.3333, 0.6667, 0.07], ["N", 0.3333, 0.1667, 0.07], ["N", 0.5, 0.5, 0.07], ["N", 0.6667, 0.8333, 0.07], ["N", 0.5, 0.0, 0.07], ["N", 0.6667, 0.3333, 0.07], ["N", 0.8333, 0.6667, 0.07], ["N", 0.8333, 0.1667, 0.07], ["Ga", 0.0, 0.5, 0.1124], ["Ga", 0.1667, 0.8333, 0.1124], ["Ga", 0.0, 0.0, 0.1124], ["Ga", 0.1667, 0.3333, 0.1124], ["Ga", 0.3333, 0.6667, 0.1124], ["Ga", 0.3333, 0.1667, 0.1124], ["Ga", 0.5, 0.5, 0.1124], ["Ga", 0.6667, 0.8333, 0.1124], ["Ga", 0.5, 0.0, 0.1124], ["Ga", 0.6667, 0.3333, 0.1124], ["Ga", 0.8333, 0.6667, 0.1124], ["Ga", 0.8333, 0.1667, 0.1124], ["N", 0.1667, 0.6667, 0.1262], ["N", 0.3333, 1.0, 0.1262], ["N", 0.1667, 0.1667, 0.1262], ["N", 0.3333, 0.5, 0.1262], ["N", 0.5, 0.8333, 0.1262], ["N", 0.5, 0.3333, 0.1262], ["N", 0.6667, 0.6667, 0.1262], ["N", 0.8333, 1.0, 0.1262], ["N", 0.6667, 0.1667, 0.1262], ["N", 0.8333, 0.5, 0.1262], ["N", 0.0, 0.8333, 0.1262], ["N", 1.0, 0.3333, 0.1262], ["Ga", 0.1667, 0.6667, 0.1686], ["Ga", 0.3333, 1.0, 0.1686], ["Ga", 0.1667, 0.1667, 0.1686], ["Ga", 0.3333, 0.5, 0.1686], ["Ga", 0.5, 0.8333, 0.1686], ["Ga", 0.5, 0.3333, 0.1686], ["Ga", 0.6667, 0.6667, 0.1686], ["Ga", 0.8333, 1.0, 0.1686], ["Ga", 0.6667, 0.1667, 0.1686], ["Ga", 0.8333, 0.5, 0.1686], ["Ga", 0.0, 0.8333, 0.1686], ["Ga", 1.0, 0.3333, 0.1686], ["N", 0.0, 0.5, 0.1824], ["N", 0.1667, 0.8333, 0.1824], ["N", 0.0, 0.0, 0.1824], ["N", 0.1667, 0.3333, 0.1824], ["N", 0.3333, 0.6667, 0.1824], ["N", 0.3333, 0.1667, 0.1824], ["N", 0.5, 0.5, 0.1824], ["N", 0.6667, 0.8333, 0.1824], ["N", 0.5, 0.0, 0.1824], ["N", 0.6667, 0.3333, 0.1824], ["N", 0.8333, 0.6667, 0.1824], ["N", 0.8333, 0.1667, 0.1824], ["Ga", 0.0, 0.5, 0.2248], ["Ga", 0.1667, 0.8333, 0.2248], ["Ga", 0.0, 0.0, 0.2248], ["Ga", 0.1667, 0.3333, 0.2248], ["Ga", 0.3333, 0.6667, 0.2248], ["Ga", 0.3333, 0.1667, 0.2248], ["Ga", 0.5, 0.5, 0.2248], ["Ga", 0.6667, 0.8333, 0.2248], ["Ga", 0.5, 0.0, 0.2248], ["Ga", 0.6667, 0.3333, 0.2248], ["Ga", 0.8333, 0.6667, 0.2248], ["Ga", 0.8333, 0.1667, 0.2248], ["N", 0.1667, 0.6667, 0.2386], ["N", 0.3333, 1.0, 0.2386], ["N", 0.1667, 0.1667, 0.2386], ["N", 0.3333, 0.5, 0.2386], ["N", 0.5, 0.8333, 0.2386], ["N", 0.5, 0.3333, 0.2386], ["N", 0.6667, 0.6667, 0.2386], ["N", 0.8333, 1.0, 0.2386], ["N", 0.6667, 0.1667, 0.2386], ["N", 0.8333, 0.5, 0.2386], ["N", 0.0, 0.8333, 0.2386], ["N", 1.0, 0.3333, 0.2386], ["H", 0.3333, 1.0, 0.2607], ["H", 0.1667, 0.1667, 0.2607], ["H", 0.3333, 0.5, 0.2607], ["H", 0.5, 0.8333, 0.2607], ["H", 0.6667, 0.6667, 0.2607], ["H", 0.6667, 0.1667, 0.2607], ["H", 0.8333, 0.5, 0.2607], ["H", 0.0, 0.8333, 0.2607], ["H", 1.0, 0.3333, 0.2607], ["O", 0.619, 0.3064, 0.7534], ["Mg", 0.9928, 0.3243, 0.6647], ["O", 0.8874, 0.4404, 0.7977], ["O", 0.672, 0.8383, 0.6482], ["Mg", 0.148, 0.1647, 0.9357], ["O", 0.4584, 0.6062, 0.8064], ["Mg", 0.6765, 0.6917, 0.941], ["Mg", 0.857, 0.9684, 0.8363], ["Mg", 0.8414, 0.5044, 0.6654], ["O", 0.0134, 0.5262, 0.7443], ["O", 0.4501, 0.9904, 0.7657], ["O", 0.2665, 0.1137, 0.8525], ["O", 0.6823, 0.3437, 0.6454], ["O", 0.3363, 0.6675, 0.6466], ["Mg", 0.1785, 0.5513, 0.767], ["Si", 0.2194, 0.1335, 0.8203], ["Mg", 0.4283, 0.2834, 0.7144], ["O", 0.4935, 0.4556, 0.8719], ["O", 0.6418, 0.9937, 0.9164], ["Mg", 0.474, 0.308, 0.9385], ["O", 0.8692, 0.7157, 0.9561], ["O", 0.2224, 0.3725, 0.8637], ["O", 0.9694, 0.5433, 0.9072], ["O", 0.835, 0.8276, 0.6943], ["Mg", 0.902, 0.7433, 0.7224], ["Si", 0.6907, 0.0987, 0.9445], ["Mg", 0.9557, 0.6173, 0.7775], ["Mg", 0.7425, 0.2511, 0.7749], ["Mg", 0.4124, 0.2369, 0.7742], ["Si", 0.9753, 0.3793, 0.8134], ["O", 0.3619, 0.5677, 0.9035], ["Mg", 0.2518, 0.887, 0.7784], ["Mg", 0.5183, 0.3355, 0.6625], ["O", 0.3087, 0.9278, 0.7101], ["Mg", 0.5148, 0.6068, 0.7677], ["Mg", 0.4756, 0.8278, 0.9422], ["O", 0.89, 0.3815, 0.6967], ["O", 0.5098, 0.1774, 0.6917], ["O", 0.7239, 0.7718, 0.9033], ["O", 0.7913, 0.5948, 0.7509], ["O", 0.1021, 0.9274, 0.9163], ["O", 0.0919, 0.8642, 0.7464], ["O", 0.1614, 0.6926, 0.7888], ["Mg", 0.3225, 0.9971, 0.931], ["O", 0.1557, 0.3239, 0.9604], ["Mg", 0.6238, 0.1566, 0.8965], ["O", 0.1661, 0.3398, 0.6461], ["O", 0.3654, 0.6295, 0.7437], ["O", 0.3289, 0.2914, 0.8081], ["Mg", 0.9987, 0.8443, 0.6661], ["Mg", 0.2612, 0.459, 0.7188], ["Mg", 0.9192, 0.258, 0.7242], ["Mg", 0.3446, 0.0137, 0.6686], ["O", 0.1585, 0.543, 0.6965], ["O", 0.9643, 0.0399, 0.756], ["Mg", 0.301, 0.4403, 0.8243], ["O", 0.8853, 0.2153, 0.8028], ["Si", 0.0148, 0.5318, 0.71], ["Mg", 0.7763, 0.9675, 0.7397], ["O", 0.763, 0.2487, 0.9274], ["Mg", 0.1325, 0.937, 0.8739], ["O", 0.017, 0.9891, 0.9618], ["Mg", 0.8507, 0.9988, 0.6684], ["O", 0.7422, 0.1286, 0.7417], ["O", 0.3163, 0.1461, 0.9586], ["O", 0.6588, 0.3749, 0.9597], ["O", 0.3885, 0.7202, 0.8458], ["O", 0.8166, 0.6053, 0.852], ["O", 0.5686, 0.8848, 0.8028], ["Mg", 0.8049, 0.9781, 0.8995], ["Si", 0.3482, 0.4277, 0.8875], ["O", 0.3664, 0.9297, 0.8181], ["O", 0.8183, 0.1597, 0.6481], ["O", 0.0077, 0.0088, 0.6456], ["O", 0.9743, 0.166, 0.6946], ["Mg", 0.7502, 0.1909, 0.8395], ["O", 0.9582, 0.3781, 0.8486], ["O", 0.9453, 0.765, 0.8038], ["O", 0.8221, 0.1293, 0.9649], ["O", 0.6296, 0.7708, 0.7436], ["Mg", 0.4728, 0.2562, 0.8684], ["O", 0.8339, 0.6662, 0.6476], ["O", 0.5356, 0.0265, 0.9612], ["Mg", 0.8344, 0.4501, 0.9381], ["O", 0.6177, 0.1475, 0.8075], ["Si", 0.2073, 0.9779, 0.7229], ["O", 0.6652, 0.7849, 0.8407], ["Mg", 0.1694, 0.1762, 0.6654], ["O", 0.3133, 0.6546, 0.9597], ["Mg", 0.1052, 0.1589, 0.7235], ["Mg", 0.0142, 0.2525, 0.8726], ["Mg", 0.6726, 0.6756, 0.6703], ["Mg", 0.3579, 0.7225, 0.8861], ["Si", 0.5224, 0.7516, 0.8247], ["Mg", 0.1388, 0.6519, 0.9357], ["Mg", 0.9761, 0.2919, 0.9417], ["O", 0.4556, 0.1604, 0.9067], ["Si", 0.5035, 0.9907, 0.7988], ["Mg", 0.1674, 0.6653, 0.6621], ["O", 0.6308, 0.8171, 0.9612], ["O", 0.1301, 0.0099, 0.6964], ["Si", 0.6509, 0.4573, 0.7396], ["O", 0.6733, 0.2827, 0.865], ["O", 0.4979, 0.9938, 0.6479], ["O", 0.1721, 0.8398, 0.6486], ["O", 0.2884, 0.1334, 0.7393], ["Mg", 0.0377, 0.2105, 0.7816], ["O", 0.3223, 0.8208, 0.9157], ["O", 0.5327, 0.8846, 0.7074], ["Mg", 0.6547, 0.1729, 0.6644], ["O", 0.9857, 0.6514, 0.6958], ["Si", 0.0226, 0.8575, 0.947], ["O", 0.5044, 0.5068, 0.9574], ["O", 0.337, 0.1734, 0.647], ["O", 0.6335, 0.4584, 0.7041], ["O", 0.9514, 0.8811, 0.8551], ["O", 0.9978, 0.4753, 0.9606], ["Mg", 0.5029, 0.8279, 0.6647], ["Mg", 0.2322, 0.7433, 0.8277], ["O", 0.5133, 0.5017, 0.647], ["O", 0.292, 0.3264, 0.6961], ["Mg", 0.6802, 0.6558, 0.8692], ["Si", 0.4996, 0.7368, 0.7218], ["O", 0.317, 0.3227, 0.9147], ["O", 0.2285, 0.0405, 0.7938], ["O", 0.1364, 0.43, 0.8035], ["O", 0.4789, 0.6388, 0.6937], ["Si", 0.948, 0.7467, 0.839], ["O", 0.0019, 0.4999, 0.6453], ["Mg", 0.8658, 0.4726, 0.8704], ["Mg", 0.3268, 0.4899, 0.9441], ["Mg", 0.524, 0.0489, 0.7258], ["O", 0.8239, 0.0863, 0.8621], ["Mg", 0.3456, 0.4971, 0.663], ["O", 0.9924, 0.1688, 0.9116], ["O", 0.1117, 0.3298, 0.7455], ["O", 0.0963, 0.762, 0.8509], ["Mg", 0.0286, 0.9411, 0.7807], ["O", 0.1406, 0.82, 0.9607], ["O", 0.4964, 0.4366, 0.7514], ["O", 0.0561, 0.1006, 0.816]]}, "definitions": "The barrier for holes is the channel's valence edge less the insulator's, and that for electrons is the insulator's conduction edge less the channel's. By our own rule, the glass's valence edge passes over one filled level for every 20 anions, which in oxides usually puts it 0.2 to 0.7 eV under the highest, and with nitrogen can put it further. Its conduction edge passes over up to as many empty levels that are spread over fewer than ten atoms.", "run_times": ["r²SCAN and HSE06 on the channel's crystal (4 atoms): 11 s on 16 vCPUs (Intel Xeon).", "melt, quench and vibrations of the glass with PET-MAD, 6 runs (132 atoms): 2,830 to 3,625 s each on 4 vCPUs (AMD EPYC).", "r²SCAN relaxation of the glass in the DFT code, 6 runs (132 atoms): 139 to 285 s each on 16 vCPUs (AMD EPYC, Intel Xeon).", "levels of the glass in the DFT code, once with HSE06 and twice with dielectric-dependent PBE0, 6 runs (132 atoms): 309 to 537 s each on 16 vCPUs (AMD EPYC, Intel Xeon).", "melt and quench of the insulator on the channel with PET-MAD, 10 runs (309 atoms): 783 to 2,295 s each on 16 vCPUs (AMD EPYC, Intel Xeon).", "r²SCAN relaxation of the stack in the DFT code, 10 runs (399 atoms): 324 to 617 s each on 16 vCPUs (AMD EPYC, Intel Xeon)."]}